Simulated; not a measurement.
{"formula": "CuAg8Zn2", "space_group": "C2/m", "property": "plasma frequency and Fermi velocity", "method": {"name": "r²SCAN", "program": "The DFT code and BoltzTraP2 26.3.1", "known_error": "In our tests on 28 metals, its plasma frequencies missed the measured ones by 13% in the median and were mostly too high, most of all in the magnets Fe and FeSn, at 1.7 and 2.6 times the measured."}, "notes": ["The sums over the Fermi surface are at 300 K, without spin–orbit coupling. The plasma frequency is Drude's, unscreened. All electrons are taken to have one mean free path λ, which isn't calculated. Correlations that make electrons heavier are left out."], "caution": "Some of these results are doubtful; see the notes after them.", "structure": {"cell": {"a": 14.297, "b": 4.081, "c": 6.357, "beta": 106.26}, "sites": [["Cu", "2a", 0, 0, 0], ["Ag", "4i", 0.0948, 0, 0.4535], ["Ag", "4i", 0.1794, 0, 0.9179], ["Ag", "4i", 0.3601, 0, 0.8065], ["Ag", "4i", 0.4546, 0, 0.2654], ["Zn", "4i", 0.2755, 0, 0.3596]], "relaxed_in": "r²SCAN", "starting_structure": "a calculated one from the Alexandria database"}, "values": {"plasma_frequency_eV": 8.08, "rms_fermi_velocity_1e5_m_per_s": 12.3, "resistivity_times_mean_free_path_1e-16_ohm_m2": 9.63, "lowest_plasma_frequency_eV": 7.7, "highest_plasma_frequency_eV": 8.3, "resistivity_times_mean_free_path_along_best_axis_1e-16_ohm_m2": 9.15, "resistivity_times_mean_free_path_along_worst_axis_1e-16_ohm_m2": 10.5}, "ground_state": {"method": "r²SCAN", "program": "dft", "energy_above_hull_meV_per_atom": 58, "magnetic_order": "none"}, "notes_on_the_results": {"notes": ["The plasma frequency is 8.30 eV at 14° from [10−1], 8.22 along b and 7.70 at 29° from [101], with a root mean square of 8.08. On their own k-mesh, these sums have 0.27 states per eV and atom at the Fermi level.", "The resistivity times λ is 9.15 × 10⁻¹⁶ Ω m² along b, 9.31 at 16° from [10−1] and 10.5 at 27° from [101], with a harmonic mean of 9.63.", "These figures aren't quite converged: between the two densest k-meshes that were used, the lowest, the middle and the highest plasma frequency differ by 0.33, 0.22 and 0.26 eV, and their root mean square by 3%.", "A check of the slopes at some points suggests that the interpolation makes the plasma frequency about 3% too low."]}, "run_times": {"this_property": ["r²SCAN single point with band energies, 19 runs (11 atoms, 240 k-points): from 14 s (bands at 121 k-points) to 41 s (bands at 899 k-points) on 16 vCPUs, summing to 8.3 min.", "BoltzTraP2, band interpolation and Boltzmann transport, 4 runs (11 atoms): from 9 s (5 bands, 121 irreducible k-points) to 41 s (6 bands, 2,573 irreducible k-points) on 4 vCPUs (AMD EPYC), summing to 74 s.", "BoltzTraP2, band interpolation and Boltzmann transport (11 atoms, 6 bands, 7,192 irreducible k-points): 2.1 min on 32 vCPUs (AMD EPYC).", "Together these used 3.4 vCPU-hours."]}}